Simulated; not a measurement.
{"formula": "InGaAl2Cl8", "space_group": "P-3m1", "property": "spin–orbit splittings at the band edges", "method": {"name": "r²SCAN with spin–orbit coupling", "program": "dft", "known_error": "In our tests on 11 semiconductors with no atom heavier than tellurium, r²SCAN's split-off energies were typically 5% under the measured ones (in Carrier and Wei, arXiv:cond-mat/0403409), while its gaps are usually too narrow, and its spin splittings have had only one test against measurement (Sakano et al., arXiv:1205.3005)."}, "notes": ["The bands, and so the gap, were made self-consistent with spin–orbit coupling, with no atom moved.", "The crystal has an inversion, which with time reversal keeps every level twofold, so no band's spins are split.", "The remaining notes are on the crystal's structure and ground state.", "The gap of a halide in r²SCAN+rVV10 is typically 25 to 35% too narrow, by our tests."], "structure": {"cell": {"a": 7.05, "c": 9.342}, "sites": [["In", "1a", 0, 0, 0], ["Ga", "1b", 0, 0, 0.5], ["Al", "2d", "1/3", "2/3", 0.1857], ["Cl", "2d", "1/3", "2/3", 0.9585], ["Cl", "6i", 0.1686, 0.8314, 0.2679]], "relaxed_in": "r²SCAN+rVV10", "starting_structure": "a calculated one from the Alexandria database"}, "values": {"r²SCAN_gap_without_the_coupling_eV": 4.21, "r²SCAN_gap_with_the_coupling_eV": 4.2, "valence_top_at": "K", "conduction_bottom_at": "Γ", "valence_spin_splitting_meV": 0, "valence_spin_splitting_coefficient_α_eV_Å": 0, "conduction_spin_splitting_meV": 0, "conduction_spin_splitting_coefficient_α_eV_Å": 0}, "ground_state": {"method": "r²SCAN+rVV10", "program": "dft", "energy_above_hull_meV_per_atom": 76, "magnetic_order": "none"}, "notes_on_the_results": {"notes": ["Without the coupling, neither edge is a threefold level that lies clear of the other bands, so no split-off energy is given."]}, "run_times": {"this_property": ["r²SCAN single point, 2 runs (12 atoms): 10 s (36 k-points) and 20 s (108 k-points) on 4 vCPUs (Intel Xeon).", "r²SCAN single point with band energies, 2 runs (12 atoms, 36 k-points): 19 s (bands at 16 k-points) and 25 s (bands at 25 k-points) on 4 vCPUs (Intel Xeon).", "r²SCAN+SOC single point with band energies (12 atoms, 36 k-points, with a search for the band edges over many further k-points): 14 s on 16 vCPUs (Intel Xeon).", "Together these used 8.7 vCPU-minutes."]}}